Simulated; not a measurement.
{"formula": "Ca2RhPd3Sb4", "space_group": "P-4m2", "property": "orbital make-up of the electronic states", "method": {"name": "r²SCAN, with Löwdin's projections of the states", "program": "our DFT code", "known_error": "In our tests on 61 crystals, our DFT code and VASP agreed within 0.05 eV on a centre and 1 point on a share nine times in ten, but another choice of orbitals often changes a share by 10 to 60% of itself, and typically moves a centre by 0.1 eV, or by 0.3 for an early metal's d and 0.7 for a metal's p."}, "notes": ["Our DFT code projects the states on free atoms' orbitals, made orthogonal by Löwdin's method, and our own script averages over energy, so counts and shares are approximate.", "A shell's centre is the mean energy of the middle 80% of its filled states, over all its element's atoms, and its marks are the means around their 10% and 90% points. Its count includes its share of the bonds, so a formally empty shell has one too.", "Energies are from the Fermi level, and states are counted down to −12 eV, or −17 for Sb 5s and Sb 5p. A shell may have gaps between its marks, so its centre is a mean and needn't be a level. Weight in a distant band can pull a mark far out, and the centre too.", "Densities of states are of both spins, and are converged to about 5%, except beside narrow peaks and in dips. Those at the Fermi level are averaged over about 0.1 eV, so beside a steep edge they take in its tail.", "The rest of the states lies in shells that aren't named, such as most elements' outer s, or in no orbital, as between the atoms. Most metals' empty p shells aren't projected on, so their neighbours' counts and shares take in part of that weight.", "The empty d shell of Ca is projected on for the shares, and not for the counts.", "The d shell of Ca is wide enough to take in part of the neighbours' states, so its weight at the Fermi level can be too high.", "These states are calculated without spin–orbit coupling, which would split Sb 5p."], "structure": {"cell": {"a": 4.549, "c": 10.81}, "sites": [["Ca", "2g", 0, 0.5, 0.2372], ["Rh", "1a", 0, 0, 0], ["Pd", "1b", 0.5, 0.5, 0], ["Pd", "2g", 0, 0.5, 0.6359], ["Sb", "1c", 0.5, 0.5, 0.5], ["Sb", "1d", 0, 0, 0.5], ["Sb", "2g", 0, 0.5, 0.8753]], "relaxed_in": "r²SCAN", "starting_structure": "a calculated one from the Alexandria database"}, "values": {"filled_shells": {"Rh 4d": {"electrons_per_atom": 8.6, "centre_eV": -2.36, "lower_mark_eV": -4.3, "upper_mark_eV": -0.7}, "Pd 4d": {"electrons_per_atom": 9.4, "centre_eV": -3.54, "lower_mark_eV": -5.0, "upper_mark_eV": -1.8}, "Sb 5s": {"electrons_per_atom": 1.7, "centre_eV": -9.83, "lower_mark_eV": -11.4, "upper_mark_eV": -3.6}, "Sb 5p": {"electrons_per_atom": 3.6, "centre_eV": -3.6, "lower_mark_eV": -5.8, "upper_mark_eV": -0.7}}, "states_at_the_fermi_level_per_eV_per_atom": 0.54, "mean_states_per_eV_per_atom_in_ranges_from_the_fermi_level": {"−1.5 to 0 eV": 0.53, "−0.3 to 0 eV": 0.53, "0 to 0.3 eV": 0.46, "0 to 1.5 eV": 0.38}, "shares_at_the_fermi_level_percent": {"Sb 5p": 38, "Rh 4d": 20, "Pd 4d": 16, "Ca 3d": 14, "Sb 5s": 5, "the rest": 9}, "states_at_the_fermi_level_per_eV_per_atom_of_its_element": {"Ca 3d": 0.37, "Rh 4d": 1.06, "Pd 4d": 0.28, "Sb 5s": 0.064, "Sb 5p": 0.5}}, "ground_state": {"method": "r²SCAN", "program": "our DFT code", "energy_above_hull_meV_per_atom": 79, "magnetic_order": "none"}, "notes_on_the_results": {"notes": ["Within 1.5 eV of the Fermi level the density of states, per eV and atom and averaged over about 0.1 eV, is highest (0.60) at −0.40 eV. Within 1.5 eV of the Fermi level it is lowest (0.26) at the upper end of that range."]}, "run_times": {"this_property": ["Our DFT code, r²SCAN single point with density of states, 2 runs (10 atoms, 256 k-points, 1,350-point k-mesh for the density of states): 36 to 40 s each on 16 vCPUs (AMD EPYC).", "Of these, the runs added for the analysis of the shells (methods run: r²SCAN) used 11 vCPU-minutes.", "Of these, the runs added for the analysis of the Fermi level (methods run: r²SCAN) used 9.6 vCPU-minutes.", "A calculation may also rest on runs that weren't added for it."]}}